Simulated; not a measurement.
{"formula": "Ba2MgReN4", "space_group": "P2_1/m", "property": "optical response and colour of a metal", "method": {"name": "r²SCAN", "program": "dft", "known_error": "In our tests on 21 metals, its reflectance near 633 nm missed the measured one by 4 percentage points in the median, but by 19 to 28 in copper, TiN and AuAl₂, and in an earlier test by 38 in VN."}, "notes": ["The spectrum is that of independent particles, without local fields or spin–orbit coupling. The free electrons' damping isn't calculated, but taken as 0.1 eV. The transitions between bands are smeared by 0.1 eV, and their lifetimes, which would smooth peaks and dips, are left out.", "A reflectance is a flat surface's at normal incidence, and the colour is that of its mirror reflection in daylight. They and ε are means over polarisations. The film is free-standing and has that mean ε, and the sunlight is AM1.5G. The sphere is far smaller than the wavelength, and a value for a range is a mean over photon energy.", "The lowest plasmon is taken as the first energy at which ε₁ rises through zero with an ε₂ under 2, or under 5 if that zero is sharp. The strongest peak of energy loss can lie far higher. Over 8 eV ε₁ often grazes zero, so the plasmon can be many eV wide, and another zero could have counted. Its energy hasn't been tested against measurement."], "values": {"unscreened_plasma_energy_of_free_electrons_eV": 2.19, "least_unscreened_plasma_energy_over_polarisations_eV": 1.59, "polarisation_of_plasmon_and_onset": "in the direction in which the crystal conducts best", "lowest_plasmon_eV": 10.99, "interband_onset_eV": null, "reflectance_percent": {"450 nm": 19, "550 nm": 15, "633 nm": 13, "650 nm": 13}, "permittivity_at_633_nm": {"ε1": 3.9, "ε2": 1.3}, "interband_ε2": {"0.5 eV": 9.4, "0.75 eV": 5.2, "1 eV": 4.0, "1.25 eV": 2.8, "1.5 eV": 1.9, "2 eV": 1.1, "3 eV": 0.71, "5 eV": 5.2}, "colour_CIELAB": {"L*": 46, "a*": -2, "b*": -8, "C*": 9}, "sunlight_absorbed_by_an_opaque_piece_percent": 77, "daylight_through_a_10_nm_film_percent": 87, "width_of_hyperbolic_range_eV": 0.0, "absorption_of_a_small_sphere_in_water_um2_per_um3": {"400 to 700 nm": 3.4, "700 to 1350 nm": 12}, "mean_interband_ε2_from_800_to_2500_nm": 4.2}, "structure": {"cell": {"a": 6.601, "b": 6.109, "c": 7.017, "beta": 105.44}, "sites": [["Ba", "2e", 0.2085, 0.25, 0.4268], ["Ba", "2e", 0.221, 0.25, 0.9304], ["Mg", "2e", 0.6785, 0.25, 0.2957], ["Re", "2e", 0.694, 0.25, 0.7961], ["N", "2e", 0.8484, 0.25, 0.0625], ["N", "2e", 0.8533, 0.25, 0.6103], ["N", "4f", 0.4702, 0.5061, 0.2467]], "relaxed_in": "r²SCAN", "starting_structure": "a guess, made by putting other elements into another crystal's structure, and relaxing or resizing it with learned potentials"}, "ground_state": {"method": "r²SCAN", "program": "dft", "energy_above_hull_meV_per_atom": 30, "magnetic_order": "none"}, "notes_on_the_results": {"notes": ["The free electrons' plasma energy is 2.19 eV (3.0 at 4° from c, 1.7 along b and 1.6 nearly perpendicular to the bc plane). The plasmon is given for light polarised in the direction in which the crystal conducts best. That polarisation's ε₁ first rises through zero at 1.32 eV, but with an ε₂ of 2.7 that is too damped to count as a plasmon. With such a loss a zero counts only if its width is under a fifth of its energy, and this one's width is 0.48 eV. The lowest zero that is sharp, or has little loss, is the plasmon at 10.99 eV.", "Up to 8 eV, the mean ε₂ of the transitions between bands has local peaks of 6.5 at 3.9 eV and 6.8 at 7.4 eV. For light polarised in the direction in which the crystal conducts best, the ε₂ of the transitions between bands is already over 1 at 0.3 eV, the lowest energy that is looked at, so no onset is given. But it falls under 1 higher up. Counting only energies below 5 eV, it stays there longest from 2.91 eV, and that stretch ends at 3.17 eV. A clear window, in which it stays under 1 just above the plasmon, is looked for only where the plasmon lies under 5 eV.", "At 633 nm, depending on the polarisation, the reflectance runs from 12 to 14%, a contrast of 3 points by the unrounded values.", "Between 0.5 and 5 eV, a small sphere of it in water absorbs with its most prominent peak at 1.16 eV, where its cross-section for each volume is 18 μm² per μm³ and ε is −2.2 + 3.3i for the polarisation that absorbs most. By 5 eV that cross-section has risen further, to 33. The sphere's plasmon needs ε₁ near −3.5 and a small ε₂.", "From 0.75 eV to 1.32 eV, ε₁ is negative for one polarisation and positive for another, and that is the widest of several such stretches. But to count as hyperbolic it has to be larger in size than ε₂ in both, and no such range is 0.05 eV wide. Within that stretch it comes nearest at 0.96 eV, where ε is −5.1 + 4.6i at 12° from c and 3.2 + 4.1i along b."]}, "run_times": {"this_property": ["r²SCAN single point with independent-particle optics (16 atoms, 252 k-points, 177 bands, k·p interpolation between the k-points): 74 s on 16 vCPUs (Intel Xeon)."]}}